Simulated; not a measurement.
{"formula": "SrLaInO4", "space_group": "Pca2_1", "property": "point defect", "of": {"defect": "La on In's site"}, "method": {"name": "r²SCAN supercell at one k-point, searched from several starting structures in PBEsol, relaxed in VASP, given its energies by single points in our DFT code, corrected for its size, and set against HSE06's band edges", "program": "VASP 6.6.1 for the supercells' structures, with our DFT code for their energies, our DFT code for the band edges and the permittivity, and pydefect 0.10.1 for the correction", "known_error": "This sort of defect wasn't checked systematically, but donors' levels deeper than 0.1 eV were 0.4 eV from measured ones on average, and anion vacancies' 0.6 eV; formation energies were 0.5 eV off for Schottky and Frenkel pairs, nearly all in halides, and a like calculation of neutral oxygen vacancies was 0.8 eV off. All those tests but the oxygen vacancies' had VASP's energies for the supercells, and not our DFT code's. The cells weren't relaxed again in our DFT code, which would usually change the energies only slightly."}, "notes": ["Charges from +2 to −2 were calculated, in a supercell of 112 atoms whose images lie 11.9 Å apart. There, at one mean-value k-point, away from Γ, VASP relaxed 17 defect structures with PBEsol, and then, with r²SCAN, the best at each charge that the defect held. A relaxation stops, often at its first step in the second functional, once it is predicted to gain under 4 meV more in the first or 8 meV in the second, and that gain is counted. One that runs out of steps may have up to 50 meV left. The size correction (after Kumagai and Oba) uses a static permittivity of 17.6 to 17.9 by axis.", "Where La has a partly filled d or f shell, its levels are less sure, since r²SCAN misplaces such a shell.", "O₂ is taken as no richer than at 1000 K and 1 bar, and all else is at 0 K.", "An electron that might trap itself beside it wasn't sought. Only the nearest neighbours are listed, so longer bonds may be left out. HSE06 often makes so wide a gap too narrow, by a few tenths of an eV or, in the widest, by over 2 eV, so levels may lie further from one edge or both than is given, and one just inside the true gap may be missed. The edges' error also passes into the formation energies of charged states, and of those with a shallow or localised carrier.", "The remaining notes are on the crystal's structure and ground state.", "The gap in r²SCAN is typically 20 to 30% too narrow, by our tests."], "caution": "Some of these results are doubtful; see the notes after them.", "structure": {"cell": {"a": 12.557, "b": 5.945, "c": 5.86}, "sites": [["Sr", "4a", 0.1477, 0.2067, 0], ["La", "4a", 0.146, 0.6932, 0.4808], ["In", "4a", 0.0005, 0.2461, 0.4895], ["O", "4a", 0.0281, 0.46, 0.7804], ["O", "4a", 0.0324, 0.9511, 0.69], ["O", "4a", 0.1696, 0.3008, 0.4138], ["O", "4a", 0.1744, 0.7756, 0.0823]], "relaxed_in": "r²SCAN", "starting_structure": "a calculated one from the Materials Project"}, "values": {"host_band_gap_eV": 4.31, "stable_charges": [0], "transition_levels": [], "formation_energy_with_fermi_level_at_valence_band_top_eV": {"0": 1.05}, "formation_energy_with_fermi_level_in_mid_gap_eV": 1.05, "growth_for_these_energies": {"favours_the_defect": "most", "chemical_potentials_from_elements_at_0_K_eV": {"La": -4.33, "In": 0.0}, "in_equilibrium_with": ["the phases into which the crystal would decompose, in its place", "solid La₂O₃ from the Materials Project", "solid SrO from the Materials Project", "solid SrIn₂O₄ from the Materials Project"]}}, "ground_state": {"method": "r²SCAN", "program": "our DFT code", "energy_above_hull_meV_per_atom": 35, "magnetic_order": "none"}, "notes_on_the_results": {"notes": ["Aligned by the mean electrostatic potential, HSE06's valence-band top lies 0.64 eV below r²SCAN's, and its conduction-band bottom 0.17 eV above r²SCAN's, whose gap is 3.50 eV with the supercell's settings. Unless it is said below, a deep level stays put while those edges move, so its depth changes by that edge's shift.", "The formation energies and levels are from single points in our DFT code with r²SCAN, at the same k-point, on the structures that VASP relaxed: the perfect cell's and the defect's at charges of +2, +1 and 0, and also as the trapped hole distorts it. The elements' energies are our DFT code's too, as the chemical potentials are. The structures, the spins, the orbitals that decide which states count and the relaxation that follows a capture are VASP's. So are r²SCAN's own gap and band edges above, and the energy by which the perfect crystal traps a carrier, which therefore compares only roughly with the energies here.", "At a charge of 0, it has 6 O at 2.29 to 2.48 Å, where In had 6 O at 2.15 to 2.27 Å. At a charge of +1 the defect has the localised hole. 77% of its orbital is on one O. The O's 2 bonds to La, of 2.34 to 2.39 Å, lengthen by between 0.19 and 0.22 Å, and its 2 bonds to Sr, of 2.40 to 2.52 Å, lengthen by between 0.05 and 0.08 Å. Farther out, one O at 3.13 Å moves most, by 0.52 Å.", "These energies put the crystal 35 meV per atom above its competing phases of other formulas, so it is taken as level with them, which narrows the chemical potentials' range or fixes them.", "The following capture's numbers are only for information, and aren't settled, since the energy of one of its two charges isn't. At a charge of +1 the defect can capture an electron from the conduction-band bottom, which frees 3.72 eV. The atoms then move, by 5.5 amu^½ Å in mass-weighted distance, and give 1.18 eV to phonons, so the emission peaks at 2.53 eV. Of that relaxation, 0.33 eV is the correction for the cell's size, mostly for the ions' polarisation beyond it. The motion and its forces are only those within the cell. By the forces that set off that motion, the phonons' mean energy is 37 meV, and so the Huang–Rhys factor is 32. That makes the band 0.49 eV wide at half its height in the cold, and 0.63 eV at 300 K. The two states' parabolas cross 1.4 eV up, which is the classical barrier to capture without light. Any error in HSE06's gap passes into these energies.", "A hole traps itself beside it by 0.60 eV, and in the perfect crystal by 0.48 eV, both by VASP, so the defect hardly binds it, and the energy and levels at a charge of +1 aren't counted.", "These numbers aren't settled, and are only for information. With the Fermi level at the valence-band top, the formation energy came out at 1.40 eV at a charge of +2 and 0.47 eV at +1. A localised carrier's energy is from an orbital of the distorted cell without it, and moves with its band edge from r²SCAN to HSE06. Counted from the valence-band top, the runs put the level (+1/0) at 0.59 eV."]}, "run_times": {"this_property": ["Our DFT code, r²SCAN single point (28 atoms, 24 k-points): 27 s on 4 vCPUs (Intel Xeon 6975P-C).", "Our DFT code, HSE06 single point with band energies (28 atoms, 18 k-points, bands at 1 k-point): 2.5 min on 16 vCPUs (AMD EPYC).", "Our DFT code, r²SCAN single point with band energies (28 atoms, 75 k-points, bands at 4 k-points): 16 s on 4 vCPUs (AMD EPYC 9R05).", "Our DFT code, r²SCAN DFPT Γ-point phonons, permittivity and Born charges with their ground state (28 atoms, 24 k-points, further k-points of its own for the field's response): 7.1 min on 4 vCPUs (Intel Xeon 6975P-C).", "pydefect, finite-size charge corrections, 25 runs: 2 to 8 s each on 4 vCPUs, summing to 83 s.", "Our DFT code, r²SCAN single point, 5 runs (112 atoms, 1 k-point): from 39 s to 2.2 min (spin-polarised, charged cell) on 4 vCPUs (Intel Xeon), summing to 6.9 min.", "Our DFT code, r²SCAN single point with band energies (28 atoms, 75 k-points, bands at 14 k-points): 69 s on 4 vCPUs (Intel Xeon).", "Its runs, timed or not, include those on the perfect crystal, and any on an element, but not those behind its hull of competing phases."]}}